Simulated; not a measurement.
{"formula": "C10H28ClN5O11S", "space_group": "C2", "property": "orbital make-up of the electronic states", "method": {"name": "r²SCAN+rVV10, with Löwdin's projections of the states", "program": "our DFT code", "known_error": "In our tests on 61 crystals, our DFT code and VASP agreed within 0.05 eV on a centre and 1 point on a share nine times in ten, but another choice of orbitals often changes a share by 10 to 60% of itself, and typically moves a centre by 0.1 eV, or by 0.3 for an early metal's d and 0.7 for a metal's p."}, "notes": ["Our DFT code projects the states on free atoms' orbitals, made orthogonal by Löwdin's method, and our own script averages over energy, so counts and shares are approximate.", "A shell's centre is the mean energy of the middle 80% of its filled states, over all its element's atoms, and its marks are the means around their 10% and 90% points. Its count includes its share of the bonds, so a formally empty shell has one too.", "What a shell has below the lowest energy that is counted, as in the 2s bands of N, O and F, is left out, so its count can be short.", "Energies are from the valence-band top, and states are counted down to −12 eV. A shell may have gaps between its marks, so its centre is a mean and needn't be a level. Weight in a distant band can pull a mark far out, and the centre too.", "The shares of the highest filled and the lowest empty state are means over any states that are degenerate with them. Those within 0.3 eV can differ, since a flatter band nearby can outweigh that state.", "The rest of the states lies in shells that aren't named, such as most elements' outer s, or in no orbital, as between the atoms.", "The remaining notes are on the crystal's structure and ground state.", "In a crystal of molecules, the gap in r²SCAN+rVV10 was typically 35 to 45% narrower than by G₀W₀ in our tests."], "values": {"filled_shells": {"C 2p": {"electrons_per_atom": 2.7, "centre_eV": -4.91, "lower_mark_eV": -9.0, "upper_mark_eV": -2.4}, "H 1s": {"electrons_per_atom": 0.6, "centre_eV": -5.83, "lower_mark_eV": -9.9, "upper_mark_eV": -2.5}, "O 2p": {"electrons_per_atom": 4.7, "centre_eV": -3.15, "lower_mark_eV": -7.8, "upper_mark_eV": -0.5}, "N 2p": {"electrons_per_atom": 3.5, "centre_eV": -7.2, "lower_mark_eV": -9.0, "upper_mark_eV": -4.1}, "S 3p": {"electrons_per_atom": 1.2, "centre_eV": -5.89, "lower_mark_eV": -7.2, "upper_mark_eV": -3.9}, "Cl 3p": {"electrons_per_atom": 5.7, "centre_eV": -0.61, "lower_mark_eV": -1.2, "upper_mark_eV": -0.4}}, "shares_within_0.3_eV_of_the_valence_band_top_percent": {"O 2p": 96, "C 2p": 1, "N 2p": 1, "the rest": 1}, "shares_within_0.3_eV_of_the_conduction_band_bottom_percent": {"O 2p": 53, "N 2p": 38, "H 1s": 3, "C 2p": 2, "the rest": 4}, "shares_of_the_highest_filled_state_percent": {"O 2p": 96, "C 2p": 1, "N 2p": 1, "the rest": 1}, "shares_of_the_lowest_empty_state_percent": {"O 2p": 53, "N 2p": 38, "H 1s": 3, "C 2p": 3, "the rest": 4}}, "structure": {"cell": {"a": 13.245, "b": 9.379, "c": 8.951, "beta": 122.35}, "sites": [["C", "4c", 0.1471, 0, 0.8166], ["C", "4c", 0.1866, 0.2898, 0.4729], ["C", "4c", 0.1817, 0.2458, 0.7437], ["C", "4c", 0.2036, 0.144, 0.8913], ["C", "4c", 0.2146, 0.1836, 0.6179], ["H", "4c", 0.0003, 0.9052, 0.6582], ["H", "4c", 0.0871, 0.2742, 0.6698], ["H", "4c", 0.0978, 0.3361, 0.4159], ["H", "4c", 0.1163, 0.7045, 0.982], ["H", "4c", 0.1358, 0.5302, 0.0074], ["H", "4c", 0.1459, 0.6113, 0.85], ["H", "4c", 0.1314, 0.1359, 0.2735], ["H", "4c", 0.1639, 0.1894, 0.9604], ["H", "4c", 0.1599, 0.2905, 0.2217], ["H", "4c", 0.1623, 0.0866, 0.5571], ["H", "4c", 0.1905, 0.6552, 0.312], ["H", "4c", 0.2315, 0.3439, 0.8037], ["H", "4c", 0.2516, 0.3764, 0.5229], ["H", "4c", 0.2266, 0.6836, 0.636], ["O", "2a", 0, 0.7941, 0], ["O", "4c", 0.0304, 0.0064, 0.7099], ["O", "4c", 0.0475, 0.7626, 0.4144], ["O", "4c", 0.0967, 0.9939, 0.0868], ["O", "4c", 0.1, 0.582, 0.6325], ["O", "4c", 0.2059, 0.8914, 0.8478], ["N", "2a", 0, 0.9289, 0], ["N", "4c", 0.1667, 0.6217, 0.9794], ["N", "4c", 0.1895, 0.2204, 0.3261], ["S", "2b", 0, 0.6719, 0.5], ["Cl", "2a", 0, 0.3936, 0]], "relaxed_in": "r²SCAN+rVV10", "starting_structure": "a measured one from the Crystallography Open Database"}, "ground_state": {"method": "r²SCAN+rVV10", "program": "our DFT code", "energy_above_hull_meV_per_atom": 177, "magnetic_order": "none"}, "notes_on_the_results": {"notes": ["The remaining notes are on the crystal's structure and ground state.", "Its volume ends 6% smaller than in the measured structure from which it began. The calculation leaves out thermal and zero-point expansion."]}, "run_times": {"this_property": ["Our DFT code, r²SCAN+rVV10 single point with density of states (56 atoms, 4×4×4 k-mesh, 8×8×8 k-mesh for the density of states): 4.2 min on 16 vCPUs (Intel Xeon)."]}}